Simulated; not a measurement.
{"formula": "YbMgNiH4", "space_group": "P2_13", "property": "orbital make-up of the electronic states", "method": {"name": "r²SCAN, with Löwdin's projections of the states", "program": "our DFT code", "known_error": "In our tests on 61 crystals, our DFT code and VASP agreed within 0.05 eV on a centre and 1 point on a share nine times in ten, but another choice of orbitals often changes a share by 10 to 60% of itself, and typically moves a centre by 0.1 eV, or by 0.3 for an early metal's d and 0.7 for a metal's p."}, "notes": ["Our DFT code projects the states on free atoms' orbitals, made orthogonal by Löwdin's method, and our own script averages over energy, so counts and shares are approximate.", "A shell's centre is the mean energy of the middle 80% of its filled states, over all its element's atoms, and its marks are the means around their 10% and 90% points. Its count includes its share of the bonds, so a formally empty shell has one too.", "Energies are from the valence-band top, and states are counted down to −12 eV, or −17 for Yb 5d. A shell may have gaps between its marks, so its centre is a mean and needn't be a level. Weight in a distant band can pull a mark far out, and the centre too.", "The shares of the highest filled and the lowest empty state are means over any states that are degenerate with them. Those within 0.3 eV can differ, since a flatter band nearby can outweigh that state.", "The rest of the states lies in shells that aren't named, such as most elements' outer s, or in no orbital, as between the atoms. Most metals' empty p shells aren't projected on, so their neighbours' counts and shares take in part of that weight.", "The d shell of Yb is wide enough to take in part of the neighbours' states, so its weight in the filled states can be too high.", "These states are calculated without spin–orbit coupling, which would split Yb 4f.", "The remaining notes are on the crystal's structure and ground state.", "r²SCAN binds trivalent Yb too weakly, by about 0.6 eV for each Yb atom beyond its usual error, and divalent YbCl₂ by 0.4, in our tests against measurement.", "r²SCAN puts ytterbium's filled 4f states too high, so the real gap may be much wider than r²SCAN's.", "With spin–orbit coupling a gap in r²SCAN is usually too narrow, so it needn't be nearer the real one than the gap without."], "values": {"filled_shells": {"Yb 5d": {"electrons_per_atom": 1.8, "centre_eV": -4.81, "lower_mark_eV": -8.1, "upper_mark_eV": -1.5}, "Yb 4f": {"electrons_per_atom": 13.9, "centre_eV": -0.09, "lower_mark_eV": -0.1, "upper_mark_eV": 0.0}, "Ni 3d": {"electrons_per_atom": 9.1, "centre_eV": -2.7, "lower_mark_eV": -5.0, "upper_mark_eV": -1.7}, "H 1s": {"electrons_per_atom": 1.3, "centre_eV": -6.34, "lower_mark_eV": -8.5, "upper_mark_eV": -3.4}}, "shares_within_0.3_eV_of_the_valence_band_top_percent": {"Yb 4f": 98, "Ni 3d": 1, "Yb 5d": 1}, "shares_within_0.3_eV_of_the_conduction_band_bottom_percent": {"Yb 5d": 54, "Ni 3d": 13, "H 1s": 4, "Yb 4f": 4, "the rest": 25}, "shares_of_the_highest_filled_state_percent": {"Yb 4f": 93, "H 1s": 3, "Ni 3d": 1, "Yb 5d": 1, "the rest": 1}, "shares_of_the_lowest_empty_state_percent": {"Yb 5d": 47, "Ni 3d": 15, "Yb 4f": 7, "H 1s": 5, "the rest": 28}}, "structure": {"cell": {"a": 6.608}, "sites": [["Yb", "4a", 0.3501, 0.3501, 0.3501], ["Mg", "4a", 0.6585, 0.6585, 0.6585], ["Ni", "4a", 0.0444, 0.0444, 0.0444], ["H", "4a", 0.9069, 0.9069, 0.9069], ["H", "12b", 0.0604, 0.5584, 0.2408]], "relaxed_in": "r²SCAN", "starting_structure": "a calculated one from the Materials Project"}, "ground_state": {"method": "r²SCAN", "program": "our DFT code", "energy_above_hull_meV_per_atom": 24, "magnetic_order": "none"}, "run_times": {"this_property": ["Our DFT code, r²SCAN single point with density of states (28 atoms, 5×5×5 k-mesh, 9×9×9 k-mesh for the density of states): 42 s on 16 vCPUs (AMD EPYC)."]}}